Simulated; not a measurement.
{"material": "amorphous SiO₂/largely crystalline HfO₂ with an oxide layer of 50% Ca and 50% Mg", "family": "dipole layers between amorphous silica and largely crystalline hafnia", "design": {"dopant": "Mg", "codopant": "Ca", "share": 50}, "added_cations_1e14_per_cm2": {"Ca": 3.63, "Mg": 3.63}, "method": "Learned potentials made this structure. NEP89 quenched the two films, and PET-MAD relaxed them, and then, with every mass set to 25 u, melted the middle of the stack at 5000 K, held it at 3200 K for 4.5 ps, cooled it to 1400 K in 9 ps and then to 100 K, and relaxed it. r²SCAN at 500 eV (PAW, Γ point, dipole correction) then relaxed it for up to 12 steps, towards 0.12 eV/Å. Atoms tagged 0 stayed where the potentials put them, and those tagged 2 moved as one body. The undoped stacks' and crystalline oxides' values were calculated beforehand in the DFT code, with the same PAW files. A threshold shift is the vacuum step of a blank, which is the same stack with a layer of HfO₂, less this stack's.", "check_against_measurements": "This method missed its check: for six elements, differences between mean shifts were 0.32 V off, where 0.25 was allowed and predicting no change gives 0.44. That supports a large change's direction, and not its size. The other quantities are unchecked. No measured shift was compared for Ca.", "limits": "There is no silicon channel, gate metal or fixed charge, and the layer was put at the interface by hand. The potentials have no explicit long-range electrostatics. PET-MAD's energies favour large dipoles more than r²SCAN's do, so it probably exaggerates differences between layers. The slab's free faces can set its gap. The melt's height is fixed by an assumed volume for each oxide, which the added thickness mostly repeats.", "note": "This is one small glass. Its step scatters from glass to glass by 0.6 to 1.2 V, depending on the layer, so only the mean of many is a prediction. A state's shares are as the DFT code divides it among the atoms, and another division would give other shares.", "zero_of_the_shifts": "The blank only adds HfO₂ to HfO₂, which should shift nothing, yet its vacuum step lies 0.26 ± 0.05 V from that of the stack with no layer, for an unknown cause. So the zero of these shifts is unsure by about that much, and those from the blank were mostly more negative than the measured ones.", "threshold_shift_of_all_cells_V": {"mean": -0.598, "standard_error": 0.076, "cells": 128, "mean_from_the_stack_with_no_layer": -0.333}, "r2SCAN": {"vacuum_step_hafnia_less_silica_eV": 0.269, "slab_gap_eV": 3.802, "highest_filled_state_shares": {"O": 0.95, "Si": 0.0, "Hf": 0.05, "Ca": 0.0, "Mg": 0.0}, "lowest_empty_state_shares": {"O": 0.68, "Si": 0.17, "Hf": 0.02, "Ca": 0.12, "Mg": 0.01}, "threshold_shift_V": -1.964, "largest_force_left_eV_per_angstrom": 0.114, "dopants": {"Ca": {"effective_coordination_number": 3.95, "oxygen_bond_angstrom": 2.272, "share_of_its_oxygens_on_Si": 0.27, "share_of_its_oxygens_on_Hf": 0.8}, "Mg": {"effective_coordination_number": 4.52, "oxygen_bond_angstrom": 2.042, "share_of_its_oxygens_on_Si": 0.19, "share_of_its_oxygens_on_Hf": 0.94}}, "Si_O_Si_bridges": 44, "oxygens_on_one_Si": 8, "O_O_bonds": 0}, "structure_from_the_learned_potentials": {"cell_angstrom": [10.5, 10.5, 28.0], "elements": "O O O O O Si Si O O O O O O O Si O O Si O O O Si Si Si Si O O Si O O O Si O Si O O O O O O O Si O O O Si O Si O O Si Si O O Si O Si O O Si Si O O O Si O Si O O Si O Si O O O O Hf Hf O Hf Hf O O O O O O O O Hf O O Hf Hf O Hf O Hf Hf O O O Hf O Hf Hf O Hf O Hf O O O O Hf O Hf Hf O Hf O Hf O Hf O O O O O O O O O O O O O O O Hf Hf Hf O O Ca Ca O O Mg O O Mg Ca O O Mg Ca O Mg O", "tags": "0001000011000001111000010111010011111001001001101011111011010011100111102112122122111112222121222111112112221121221212221112111222121122212121121111111111111111", "positions_angstrom": [[8.595, 2.858, 5.033], [7.49, 2.323, 7.343], [4.572, 2.184, 7.627], [4.689, 4.927, 11.906], [8.938, 7.068, 8.284], [7.246, 3.088, 5.934], [4.482, 1.883, 6.038], [7.182, 4.684, 6.216], [5.649, 0.978, 9.669], [2.947, 0.841, 9.338], [0.291, 10.341, 7.697], [3.583, 8.041, 5.581], [9.866, 8.601, 5.991], [5.073, 6.066, 6.145], [10.054, 2.414, 5.635], [8.119, 5.662, 10.519], [2.89, 6.769, 11.505], [4.312, 1.739, 9.151], [3.933, 2.812, 10.346], [5.875, 2.416, 5.354], [7.478, 7.368, 6.183], [3.532, 6.531, 6.185], [8.811, 2.454, 8.265], [4.179, 6.41, 12.458], [6.568, 6.095, 6.719], [8.743, 3.621, 9.337], [1.799, 9.114, 10.177], [5.846, 0.77, 13.779], [2.935, 6.519, 7.705], [3.749, 5.058, 9.426], [10.207, 0.818, 5.297], [3.209, 9.513, 6.168], [4.586, 0.562, 14.69], [8.183, 2.736, 13.442], [0.188, 9.578, 12.416], [6.919, 10.121, 14.267], [9.044, 1.146, 9.2], [2.65, 5.409, 5.371], [6.499, 6.269, 8.34], [4.354, 9.421, 10.327], [4.184, 0.282, 5.793], [2.167, 3.931, 5.912], [1.191, 5.593, 9.665], [8.343, 9.506, 7.81], [10.048, 2.59, 7.245], [7.734, 6.681, 9.316], [3.748, 3.496, 14.855], [9.527, 10.202, 8.707], [6.216, 3.933, 10.031], [0.786, 3.398, 5.209], [4.695, 4.275, 10.445], [0.44, 8.794, 11.037], [9.785, 9.275, 9.996], [5.44, 7.432, 12.205], [1.453, 6.008, 11.251], [2.064, 4.099, 7.546], [3.05, 9.692, 9.36], [0.374, 7.215, 11.445], [1.741, 9.798, 5.573], [7.762, 4.088, 10.532], [8.673, 8.107, 7.015], [3.147, 9.31, 7.771], [1.347, 4.646, 12.091], [3.665, 6.265, 13.958], [6.846, 8.087, 11.725], [3.262, 2.797, 5.507], [2.335, 5.307, 8.617], [7.102, 7.868, 10.148], [6.779, 9.743, 11.525], [5.463, 10.476, 10.942], [8.086, 7.963, 12.724], [0.245, 10.005, 6.107], [3.862, 2.828, 22.901], [10.075, 2.858, 19.349], [7.824, 6.322, 19.062], [1.42, 2.828, 22.961], [8.739, 0.898, 18.843], [2.569, 4.577, 22.535], [9.07, 8.077, 20.947], [9.013, 7.925, 18.644], [10.481, 6.326, 21.437], [9.11, 9.832, 22.897], [4.688, 2.89, 19.23], [1.819, 1.403, 18.463], [9.623, 9.605, 14.938], [1.636, 10.419, 15.748], [4.86, 4.881, 17.105], [9.11, 2.831, 22.899], [6.668, 2.829, 22.954], [2.568, 1.077, 22.534], [6.349, 1.08, 21.136], [9.968, 4.584, 17.304], [7.815, 4.579, 22.528], [3.822, 4.781, 18.756], [1.42, 9.825, 22.96], [10.483, 2.829, 21.431], [9.072, 1.085, 20.943], [0.682, 2.852, 17.604], [1.004, 10.094, 17.637], [7.915, 9.698, 18.09], [8.812, 3.847, 14.41], [6.691, 2.2, 13.933], [2.569, 8.076, 22.537], [4.136, 1.548, 16.997], [8.746, 9.818, 13.306], [5.231, 6.329, 21.427], [6.345, 4.58, 21.137], [7.816, 8.078, 22.529], [8.3, 7.294, 16.686], [3.053, 1.703, 15.179], [3.822, 1.08, 20.949], [2.01, 4.319, 18.015], [6.669, 6.33, 22.952], [3.862, 9.832, 22.906], [4.24, 8.163, 18.678], [3.82, 8.083, 20.95], [0.991, 6.177, 17.538], [7.818, 1.08, 22.526], [1.097, 1.078, 21.145], [10.484, 9.827, 21.43], [1.138, 2.666, 15.694], [8.615, 4.416, 18.85], [5.527, 8.032, 17.203], [5.231, 2.829, 21.428], [2.807, 9.569, 18.297], [7.453, 4.601, 17.134], [6.642, 5.749, 14.901], [1.095, 4.58, 21.149], [1.422, 6.326, 22.967], [3.865, 6.329, 22.903], [5.084, 9.949, 19.337], [6.67, 9.83, 22.955], [0.783, 6.209, 15.536], [9.969, 1.106, 17.265], [9.066, 4.585, 20.944], [3.818, 4.583, 20.947], [9.11, 6.328, 22.908], [7.608, 2.539, 18.672], [1.097, 8.073, 21.148], [3.77, 0.964, 18.806], [5.231, 9.83, 21.431], [8.354, 5.474, 15.615], [10.213, 9.838, 19.327], [6.347, 8.08, 21.138], [0.967, 8.369, 14.825], [1.766, 4.544, 14.36], [5.076, 6.328, 19.344], [1.882, 1.617, 13.473], [0.28, 1.086, 14.698], [2.809, 6.716, 18.192], [5.124, 0.833, 12.267], [7.104, 8.918, 16.373], [1.856, 2.412, 11.557], [9.158, 1.413, 13.387], [0.312, 8.179, 17.376], [6.353, 6.257, 17.65], [5.958, 2.864, 17.1], [10.373, 6.364, 19.255], [4.804, 5.149, 15.12], [8.03, 3.331, 11.91]]}, "structure_after_r2SCAN": {"cell_angstrom": [10.5, 10.5, 28.0], "elements": "O O O O O Si Si O O O O O O O Si O O Si O O O Si Si Si Si O O Si O O O Si O Si O O O O O O O Si O O O Si O Si O O Si Si O O Si O Si O O Si Si O O O Si O Si O O Si O Si O O O O Hf Hf O Hf Hf O O O O O O O O Hf O O Hf Hf O Hf O Hf Hf O O O Hf O Hf Hf O Hf O Hf O O O O Hf O Hf Hf O Hf O Hf O Hf O O O O O O O O O O O O O O O Hf Hf Hf O O Ca Ca O O Mg O O Mg Ca O O Mg Ca O Mg O", "tags": "0001000011000001111000010111010011111001001001101011111011010011100111102112122122111112222121222111112112221121221212221112111222121122212121121111111111111111", "positions_angstrom": [[8.595, 2.858, 5.033], [7.49, 2.323, 7.343], [4.572, 2.184, 7.627], [4.677, 5.052, 11.861], [8.938, 7.068, 8.284], [7.246, 3.088, 5.934], [4.482, 1.883, 6.038], [7.182, 4.684, 6.216], [5.654, 1.026, 9.666], [2.948, 0.891, 9.281], [0.291, 10.341, 7.697], [3.583, 8.041, 5.581], [9.866, 8.601, 5.991], [5.073, 6.066, 6.145], [10.054, 2.414, 5.635], [8.122, 5.698, 10.494], [2.923, 6.874, 11.26], [4.314, 1.779, 9.158], [3.952, 2.837, 10.37], [5.875, 2.416, 5.354], [7.478, 7.368, 6.183], [3.532, 6.531, 6.185], [8.811, 2.454, 8.265], [4.126, 6.553, 12.334], [6.568, 6.095, 6.719], [8.718, 3.615, 9.343], [1.755, 9.255, 10.202], [5.634, 0.963, 13.784], [2.935, 6.519, 7.705], [3.731, 5.028, 9.395], [10.207, 0.818, 5.297], [3.209, 9.513, 6.168], [4.319, 0.805, 14.626], [7.932, 2.965, 13.479], [0.054, 9.706, 12.407], [6.714, 10.321, 14.278], [9.046, 1.147, 9.192], [2.65, 5.409, 5.371], [6.499, 6.269, 8.34], [4.332, 9.48, 10.309], [4.184, 0.282, 5.793], [2.167, 3.931, 5.912], [1.162, 5.676, 9.61], [8.343, 9.506, 7.81], [10.048, 2.59, 7.245], [7.722, 6.728, 9.319], [3.511, 3.791, 14.752], [9.527, 10.202, 8.707], [6.188, 3.998, 9.957], [0.786, 3.398, 5.209], [4.688, 4.312, 10.445], [0.4, 8.902, 11.064], [9.75, 9.272, 9.983], [5.397, 7.566, 12.14], [1.46, 6.137, 11.176], [2.064, 4.099, 7.546], [3.025, 9.748, 9.354], [0.392, 7.326, 11.459], [1.741, 9.798, 5.573], [7.716, 4.142, 10.5], [8.673, 8.107, 7.015], [3.147, 9.31, 7.771], [1.352, 4.816, 12.062], [3.458, 6.513, 13.775], [6.833, 8.189, 11.732], [3.262, 2.797, 5.507], [2.335, 5.307, 8.617], [7.119, 7.92, 10.164], [6.766, 9.841, 11.504], [5.427, 10.535, 10.938], [8.028, 8.116, 12.788], [0.245, 10.005, 6.107], [3.4, 3.356, 22.806], [9.691, 3.389, 19.222], [7.382, 6.863, 18.964], [0.959, 3.355, 22.866], [8.34, 1.417, 18.729], [2.108, 5.105, 22.44], [8.608, 8.604, 20.852], [8.58, 8.429, 18.539], [10.02, 6.854, 21.342], [8.649, 10.36, 22.802], [4.245, 3.405, 19.128], [1.429, 1.922, 18.329], [9.508, 9.929, 14.909], [1.387, 10.846, 15.765], [4.438, 5.368, 17.018], [8.648, 3.359, 22.804], [6.207, 3.357, 22.859], [2.107, 1.604, 22.44], [5.888, 1.607, 21.041], [9.578, 5.094, 17.122], [7.354, 5.106, 22.433], [3.388, 5.305, 18.674], [0.958, 10.353, 22.865], [10.021, 3.356, 21.336], [8.611, 1.613, 20.848], [0.284, 3.35, 17.465], [0.6, 10.565, 17.594], [7.517, 10.204, 17.956], [8.471, 4.137, 14.423], [6.439, 2.404, 13.905], [2.107, 8.603, 22.442], [3.883, 1.899, 16.929], [8.599, 10.044, 13.316], [4.769, 6.857, 21.332], [5.884, 5.107, 21.042], [7.355, 8.606, 22.434], [7.877, 7.74, 16.556], [2.806, 2.006, 15.152], [3.36, 1.607, 20.854], [1.599, 4.817, 17.916], [6.208, 6.857, 22.857], [3.401, 10.359, 22.811], [3.828, 8.672, 18.611], [3.359, 8.611, 20.855], [0.605, 6.675, 17.446], [7.357, 1.607, 22.431], [0.636, 1.606, 21.05], [10.023, 10.354, 21.335], [0.899, 3.09, 15.589], [8.262, 4.984, 18.749], [5.082, 8.508, 17.104], [4.77, 3.356, 21.333], [2.365, 10.062, 18.319], [7.044, 5.119, 17.065], [6.301, 6.07, 14.687], [0.634, 5.107, 21.054], [0.96, 6.854, 22.872], [3.403, 6.857, 22.808], [4.674, 10.453, 19.248], [6.208, 10.357, 22.86], [0.668, 6.707, 15.454], [9.586, 1.598, 17.122], [8.605, 5.112, 20.849], [3.356, 5.111, 20.852], [8.649, 6.856, 22.813], [7.243, 3.069, 18.593], [0.636, 8.601, 21.053], [3.353, 1.457, 18.741], [4.769, 10.358, 21.336], [7.961, 5.893, 15.516], [9.774, 10.37, 19.233], [5.885, 8.608, 21.043], [0.921, 8.816, 14.74], [1.558, 4.946, 14.356], [4.655, 6.84, 19.251], [1.641, 1.761, 13.453], [0.01, 1.466, 14.719], [2.395, 7.217, 18.14], [5.024, 0.896, 12.231], [6.659, 9.366, 16.27], [1.862, 2.617, 11.611], [8.913, 1.648, 13.434], [-0.087, 8.648, 17.338], [5.922, 6.754, 17.579], [5.559, 3.366, 17.121], [9.891, 6.793, 19.14], [4.517, 5.463, 15.041], [7.874, 3.448, 11.91]]}, "run_times": ["melt and quench of 2 cells with the learned potential PET-MAD, 64 runs (160 atoms): 2,110 to 10,808 s each on 4 vCPUs (AMD EPYC, Intel Xeon).", "r²SCAN relaxation, 128 runs (160 atoms): 82 to 822 s each on 16 vCPUs (AMD EPYC, Intel Xeon).", "HSE06 single point, 4 runs (160 atoms): 378 to 899 s each on 16 vCPUs (AMD EPYC, Intel Xeon)."]}